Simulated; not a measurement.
{"formula": "Hg9O2F14", "space_group": "P-3", "property": "electric field gradients and quadrupole couplings", "method": {"name": "r²SCAN+rVV10", "program": "dft", "known_error": "These runs use's own PAW data, which differ from the ground state's."}, "notes": ["The gradients are for atoms at rest. Vzz is the tensor's principal value of largest size. A coupling is the size of eQVzz/h, for the isotope's tabulated quadrupole moment Q (Stone, IAEA, INDC(NDS)-0833, 2021). A site's number counts its element's sites in the structure's order.", "Spin–orbit coupling is left out, which can move the gradients at and beside Hg. In our tests it moved some heavy elements' by next to nothing, and Bi's in Bi₂Se₃ by over half.", "The remaining notes are on the crystal's structure and ground state.", "With spin–orbit coupling a gap in r²SCAN+rVV10 is usually too narrow, so it needn't be nearer the real one than the gap without."], "caution": "Some of these results are doubtful; see the notes after them.", "structure": {"cell": {"a": 6.662, "c": 9.857}, "sites": [["Hg", "1a", 0, 0, 0], ["Hg", "2d", "1/3", "2/3", 0.0358], ["Hg", "6g", 0.0398, 0.3503, 0.3341], ["O", "2d", "1/3", "2/3", 0.2661], ["F", "2c", 0, 0, 0.2383], ["F", "6g", 0.049, 0.6838, 0.9117], ["F", "6g", 0.0839, 0.3715, 0.59]], "relaxed_in": "r²SCAN+rVV10", "starting_structure": "a calculated one from the Alexandria database"}, "values": {"sites": {"Hg1": {"Vzz_1e21_V_per_m2": -7.17, "asymmetry": 0.0, "Vzz_axis": "along c (towards a neighbouring F)", "isotope": "201Hg", "quadrupole_coupling_size_MHz": 67.1, "highest_NQR_line_MHz": 33.6}, "Hg2": {"Vzz_1e21_V_per_m2": -8.36, "asymmetry": 0.0, "Vzz_axis": "along c (towards a neighbouring O)", "isotope": "201Hg", "quadrupole_coupling_size_MHz": 78.3, "highest_NQR_line_MHz": 39.1}, "Hg3": {"Vzz_1e21_V_per_m2": -29.9, "asymmetry": 0.48, "Vzz_axis": "along its bonds to F and O", "isotope": "201Hg", "quadrupole_coupling_size_MHz": 280, "highest_NQR_line_MHz": 145}, "O": {"Vzz_1e21_V_per_m2": -2.71, "asymmetry": 0.0, "isotope": "17O", "quadrupole_coupling_size_MHz": 1.68, "highest_NQR_line_MHz": 0.503}, "F1": {"Vzz_1e21_V_per_m2": 2.91, "asymmetry": 0.0}, "F2": {"Vzz_1e21_V_per_m2": 3.92, "asymmetry": 0.86}, "F3": {"Vzz_1e21_V_per_m2": 8.78, "asymmetry": 0.21}}}, "ground_state": {"method": "r²SCAN+rVV10", "program": "dft", "energy_above_hull_meV_per_atom": 19, "magnetic_order": "none"}, "notes_on_the_results": {"notes": ["We haven't compared a gradient at Hg1, Hg2 and Hg3 with measurement, so the known error doesn't cover it.", "Where the asymmetry is near 1, Vzz's sign and axis say little.", "The remaining notes are on the crystal's structure and ground state.", "The ground state's band edges weren't searched for again with spin–orbit coupling, so its gap with that may be too wide.", "At its size, the gap in r²SCAN+rVV10 is typically 20 to 40% too narrow, by our tests, and can be under half the real one."]}, "run_times": {"this_property": ["r²SCAN+rVV10 single point with electric field gradients (25 atoms, 150 k-points): 86 s on 4 vCPUs (Intel Xeon)."]}}